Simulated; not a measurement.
{"formula": "HgZnF5", "space_group": "C2/c", "property": "band gap", "method": {"name": "HSE06, without phonons or spin–orbit coupling, but for the values that name the coupling", "program": "dft", "known_error": "In our tests HSE06 closed several narrow gaps, of up to 0.3 eV, and an optical one of 0.75 eV. A zero can also be false where the real crystal has a lower symmetry."}, "notes": ["The calculation keeps the crystal's symmetry, so it could miss a gap that needs orbitals or charges to order, or atoms to pair."], "caution": "The crystal's structure or ground state is in some doubt; see the notes after the results.", "structure": {"cell": {"a": 8.839, "b": 6.485, "c": 7.648, "beta": 115.69}, "sites": [["Hg", "4e", 0, 0.4511, 0.25], ["Zn", "4a", 0, 0, 0], ["F", "4e", 0, 0.0857, 0.25], ["F", "8f", 0.0221, 0.296, 0.9686], ["F", "8f", 0.2424, 0.0409, 0.629]], "relaxed_in": "r²SCAN", "starting_structure": "a calculated one from the Alexandria database"}, "values": {"band_gap_eV": 0.0, "band_gap_with_spin_orbit_eV": 0.0}, "ground_state": {"method": "r²SCAN", "program": "dft", "energy_above_hull_meV_per_atom": 37, "band_gap_eV": 0.0, "band_gap_with_spin_orbit_eV": 0.0, "magnetic_order": "none"}, "notes_on_the_results": {"notes": ["When HSE06 is made self-consistent with spin–orbit coupling, there is still no gap.", "The remaining notes are on the crystal's structure and ground state.", "By the formula's charges, there are holes on its Hg or its anions, which r²SCAN may spread too far. So the real crystal may have moments or a gap, as most other salts with such holes do in our calculations."]}, "run_times": {"this_property": ["HSE06 single point with band energies (14 atoms, 75 k-points, bands at 13 k-points): 21 s on 16 vCPUs (AMD EPYC).", "r²SCAN+SOC single point with band energies (14 atoms, 144 k-points, with a search for the band edges over many further k-points): 22 s on 16 vCPUs (Intel Xeon).", "HSE06+SOC single point with band energies (14 atoms, 75 k-points, bands at 3 k-points): 3.1 min on 32 vCPUs (Intel Xeon).", "Together these used 1.9 vCPU-hours."]}}